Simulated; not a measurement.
{"formula": "Tl2SrCrCl6", "space_group": "P-1", "property": "orbital make-up of the electronic states", "method": {"name": "r²SCAN+U+rVV10 (U = 1 eV on Cr), with Löwdin's projections of the states", "program": "our DFT code", "known_error": "In our tests on eleven compounds of Cr to Ni, VASP's U, which acts on other orbitals than our DFT code's, gave the d states 1 to 9 points more of the valence edge, in one made the lowest empty state another band's, and moved the d states' centre up by up to 0.4 eV and the anion's p down by up to 0.6 in the five where those were compared, while another choice of orbitals often changes a share by 10 to 60% of itself."}, "notes": ["Our DFT code projects the states on free atoms' orbitals, made orthogonal by Löwdin's method, and our own script averages over energy, so counts and shares are approximate.", "A shell's centre is the mean energy of the middle 80% of its filled states, over all its element's atoms, and its marks are the means around their 10% and 90% points. Its count includes its share of the bonds, so a formally empty shell has one too.", "Energies are from the valence-band top, and states are counted down to −17 eV. A shell may have gaps between its marks, so its centre is a mean and needn't be a level. Weight in a distant band can pull a mark far out, and the centre too.", "The U lowers the filled states of the shell that it acts on and raises the empty ones, so these figures depend on its size.", "The shares of the highest filled and the lowest empty state are means over any states that are degenerate with them. Those within 0.3 eV can differ, since a flatter band nearby can outweigh that state.", "The rest of the states lies in shells that aren't named, such as most elements' outer s, or in no orbital, as between the atoms. Most metals' empty p shells aren't projected on, so their neighbours' counts and shares take in part of that weight.", "The empty d shell of Sr is projected on for the shares, and not for the counts.", "The d shell of Sr is wide enough to take in part of the neighbours' states, so its weight in the filled states can be too high.", "These states are calculated without spin–orbit coupling, which would split Tl 6p.", "The remaining notes are on the crystal's structure and ground state.", "In our tests on five chlorides and bromides, the gap in r²SCAN with a U was up to 1.5 eV too narrow.", "r²SCAN+U+rVV10 can choose the wrong magnetic order, or give one to a crystal that really has none."], "caution": "The crystal's structure or ground state is in some doubt; see the notes after the results.", "structure": {"cell": {"a": 7.102, "b": 7.12, "c": 7.392, "alpha": 118.49, "beta": 116.92, "gamma": 90.33}, "sites": [["Tl", "2i", 0.2702, 0.7372, 0.5003], ["Sr", "1a", 0, 0, 0], ["Cr", "1e", 0.5, 0.5, 0], ["Cl", "2i", 0.1826, 0.3252, 0.9611], ["Cl", "2i", 0.2827, 0.2909, 0.5041], ["Cl", "2i", 0.3506, 0.8053, 0.0144]], "relaxed_in": "r²SCAN+U+rVV10 (U = 1 eV on Cr)", "starting_structure": "a calculated one from the Alexandria database"}, "values": {"filled_shells": {"Tl 6s": {"electrons_per_atom": 2.0, "centre_eV": -4.75, "lower_mark_eV": -5.9, "upper_mark_eV": -2.3}, "Tl 6p": {"electrons_per_atom": 0.7, "centre_eV": null, "lower_mark_eV": null, "upper_mark_eV": -2.7}, "Cr 3d": {"electrons_per_atom": 4.6, "centre_eV": -1.97, "lower_mark_eV": -4.6, "upper_mark_eV": -0.2}, "Cl 3p": {"electrons_per_atom": 5.6, "centre_eV": -3.55, "lower_mark_eV": -5.0, "upper_mark_eV": -2.4}}, "shares_within_0.3_eV_of_the_valence_band_top_percent": {"Cr 3d": 71, "Cl 3p": 22, "Sr 4d": 1, "the rest": 6}, "shares_within_0.3_eV_of_the_conduction_band_bottom_percent": {"Cr 3d": 69, "Cl 3p": 19, "Sr 4d": 2, "Tl 6p": 1, "the rest": 8}, "shares_of_the_highest_filled_state_percent": {"Cr 3d": 68, "Cl 3p": 27, "the rest": 5}, "shares_of_the_lowest_empty_state_percent": {"Cr 3d": 69, "Cl 3p": 15, "Sr 4d": 8, "the rest": 8}, "other_spins_edge_below_the_valence_band_top_eV": 2.0, "other_spins_edge_above_the_conduction_band_bottom_eV": 0.67, "top_and_bottom_have_opposite_spins": false}, "ground_state": {"method": "r²SCAN+U+rVV10", "program": "our DFT code", "energy_above_hull_meV_per_atom": 52, "magnetic_order": "ferromagnetic", "kind_of_order_is_decided_in_this_method": false}, "notes_on_the_results": {"notes": ["Part of Tl 6p lies far down, among the s bands, which pull its lower mark down to −15.7 eV, and can pull its centre too, which comes out at −5.48 eV, so neither is given as a value.", "The remaining notes are on the crystal's structure and ground state.", "The magnetic order is undecided, since the lowest states are too close to rank with confidence. The spins lie 7.1 Å or more apart and hardly couple, so they would be paramagnetic at all but the lowest temperatures.", "The electrons with a U may settle in several states, and this is the lowest that a search found in this cell."]}, "run_times": {"this_property": ["Our DFT code, r²SCAN+U+rVV10 single point with density of states, 2 runs (10 atoms, 80 k-points, 810-point k-mesh for the density of states, spin-polarised): 75 s to 2.5 min each on 16 vCPUs (Intel Xeon).", "Of these, the runs added for the analysis of the shells (methods run: r²SCAN+U+rVV10) used 20 vCPU-minutes.", "Of these, the runs added for the analysis of the band edges (methods run: r²SCAN+U+rVV10) used 39 vCPU-minutes.", "A calculation may also rest on runs that weren't added for it."]}}